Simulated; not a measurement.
{"formula": "ScSi", "space_group": "Cmcm", "property": "relaxed structure and ground state", "method": {"name": "vdW-DF-cx", "program": "VASP 6.6.1", "in_general": "The crystal is relaxed with density functional theory in VASP, a plane-wave PAW code, using vdW-DF-cx, a nonlocal van der Waals functional, with spin. DFT starts from a learned potential's guess (PET-MAD or PET-OMat) where that lies near the starting structure, and from the starting structure too where the guess goes far. A few collinear magnetic orders are tried wherever a moment survives, and the relaxation keeps the starting symmetry unless such an order lowers it. All this is at 0 K, for perfectly ordered crystals, without zero-point energy, spin–orbit coupling or a Hubbard U. VASP gives the energies, forces and stresses, and our own optimiser moves the atoms and the cell, with the stress corrected for the finite cutoff."}, "structure": {"cell": {"a": 3.96, "b": 9.845, "c": 3.649}, "sites": [["Sc", "4c", 0, 0.139, 0.25], ["Si", "4c", 0, 0.4181, 0.25]], "relaxed_in": "vdW-DF-cx", "starting_structure": "a calculated one from the Materials Project", "before_relaxation": {"space_group": "Cmcm", "cell": {"a": 3.994, "b": 9.907, "c": 3.667}, "sites": [["Sc", "4c", 0, 0.1392, 0.25], ["Si", "4c", 0, 0.4194, 0.25]]}}, "values": {"volume_Å3_per_atom": 17.78, "density_g_per_cm3": 3.41, "formation_energy_eV_per_atom": -0.901, "band_gap_eV": 0.0, "magnetic_order": "none"}, "notes_on_the_results": {"notes": ["Relaxed ScSi: space group Cmcm, 4 atoms in the primitive cell, 17.78 Å³ per atom, 3.41 g/cm³", "Neighbours: Sc has 7 Si (5 at 2.75 and 2 at 2.94 Å) and 8 Sc (2 at 3.29, 4 at 3.47 and 2 at 3.65 Å). Si has 2 Si at 2.44 Å (97° apart) and 7 Sc (5 at 2.75 and 2 at 2.94 Å).", "Formation energy: −0.901 eV per atom, from hcp Sc (space group P6_3/mmc) and Si (space group Fd-3m).", "Magnetism: no moments. No lower state came from starting with parallel spins.", "Band gap (vdW-DF-cx): none, so it is a metal. The density of states at the Fermi level, averaged over about 0.1 eV, is 0.53 per eV per atom."]}, "run_times": {"this_calculation": ["VASP, vdW-DF-cx single point, 3 runs (4 atoms, light settings): from 18 s (75 k-points, spin-polarised) to 43 s (336 k-points, spin-polarised) on 16 vCPUs, summing to 92 s.", "The learned potential PET-OMat, finite-difference Hessian to precondition DFT's relaxation, 2 runs (4 atoms): 7 to 8 s each on 4 vCPUs (AMD EPYC).", "VASP, vdW-DF-cx relaxation, 2 runs (4 atoms, 3 steps): 69 s (256 k-points) and 3.8 min (1,600 k-points) on 16 vCPUs (AMD EPYC).", "VASP, vdW-DF-cx single point with band energies (4 atoms, 720 k-points, bands at 256 k-points): 1.7 min on 16 vCPUs (AMD EPYC).", "Together these used 2.2 vCPU-hours."]}}